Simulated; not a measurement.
{"formula": "K3VO2(SO4)2", "space_group": "P2_1", "property": "band gap under pressure", "method": {"name": "r²SCAN, from cells of slightly less and more volume with the shape and atoms relaxed, at 0 K", "program": "dft", "known_error": "In our tests of r²SCAN on nine mostly stiff crystals without moments, the gap's dE/d ln V was on average 1.0 eV from the measured one and its dE/dP 7 meV per GPa, though a soft crystal's error per GPa can be many times that."}, "notes": ["The remaining notes are on the crystal's structure and ground state.", "In a chromate or an alkali metal's vanadate, the gap in r²SCAN can be too wide, as four were by 15 to 23% in our tests."], "caution": "Some of these results are doubtful; see the notes after them.", "values": {"gap_slope_with_pressure_meV_per_GPa": 35.4, "gap_slope_with_log_volume_eV": -0.82, "least_direct_gap_slope_with_log_volume_eV": -0.78, "hydrostatic_bulk_modulus_GPa": 23.2}, "structure": {"cell": {"a": 7.369, "b": 7.23, "c": 10.007, "beta": 104.27}, "sites": [["K", "2a", 0.0128, 0, 0.2333], ["K", "2a", 0.2856, 0.5651, 0.4508], ["K", "2a", 0.4157, 0.2628, 0.0901], ["V", "2a", 0.2497, -0.0112, 0.6462], ["S", "2a", 0.0525, 0.9662, 0.8452], ["S", "2a", 0.4642, 0.2995, 0.7537], ["O", "2a", 0.0572, 0.1334, 0.7586], ["O", "2a", 0.0788, 0.9517, 0.5121], ["O", "2a", 0.1198, 0.0033, 0.9912], ["O", "2a", 0.1294, 0.3751, 0.1923], ["O", "2a", 0.1938, 0.8403, 0.7964], ["O", "2a", 0.3268, 0.2379, 0.6162], ["O", "2a", 0.3611, 0.8499, 0.2794], ["O", "2a", 0.3783, 0.4535, 0.81], ["O", "2a", 0.4224, 0.8598, 0.6267], ["O", "2a", 0.4768, 0.1321, 0.8406]], "relaxed_in": "r²SCAN", "starting_structure": "a calculated one from the Materials Project"}, "ground_state": {"method": "r²SCAN", "program": "dft", "energy_above_hull_meV_per_atom": 7, "band_gap_eV": 3.89, "magnetic_order": "none"}, "notes_on_the_results": {"notes": ["With 2% less and more volume (steps of 0.02 in ln V), and the shape and atoms relaxed, the pressure changes by +0.48 and −0.45 GPa, which is a bulk modulus of 23.2 GPa. Each 1% of volume changes a by 0.31%, b by 0.32% and c by 0.32%, and the angles too.", "The r²SCAN gap changes by +17 meV when squeezed and by −16 meV when stretched, so dE/d ln V is −0.82 eV and dE/dP is 35.4 meV per GPa.", "The least direct gap changes by +16 meV when squeezed and by −15 meV when stretched, so its dE/d ln V is −0.78 eV and its dE/dP is 33.6 meV per GPa.", "A slope of under 1 eV in the volume is within the method's error, so even its sign is unsure."]}, "run_times": {"this_property": ["r²SCAN relaxation in a fixed cell, 7 runs (32 atoms, 72 k-points): from 30 s (2 steps) to 78 s (7 steps) on 16 vCPUs (AMD EPYC), summing to 6.8 min.", "r²SCAN single point with band energies, 3 runs (32 atoms, 24 k-points, bands at 43 k-points): 22 to 25 s each on 16 vCPUs (AMD EPYC), summing to 72 s.", "Together these used 2.1 vCPU-hours."]}}